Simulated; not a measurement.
{"formula": "Rb3CuSe2", "space_group": "R-3c", "property": "electric field gradients and quadrupole couplings", "method": {"name": "r²SCAN+rVV10", "program": "dft", "known_error": "In our tests on 74 crystals, 83 quadrupole couplings of various elements lay typically 10% from the measured ones, and within 25% four times in five, though small ones can be far off."}, "notes": ["The gradients are for atoms at rest. Vzz is the tensor's principal value of largest size. A coupling is the size of eQVzz/h, for the isotope's tabulated quadrupole moment Q (Stone, IAEA, INDC(NDS)-0833, 2021).", "The remaining notes are on the crystal's structure and ground state.", "r²SCAN+rVV10 puts Cu's and Ag's filled d levels too high, so such a compound's gap is typically 0.6 to 1.1 eV too narrow, and can close."], "caution": "Some of these results are doubtful; see the notes after them.", "structure": {"cell": {"a": 9.266, "c": 17.988}, "sites": [["Rb", "18e", 0.2837, 0, 0.25], ["Cu", "6b", 0, 0, 0], ["Se", "12c", 0, 0, 0.1245]], "relaxed_in": "r²SCAN+rVV10", "starting_structure": "a calculated one from the Open Quantum Materials Database"}, "values": {"sites": {"Rb": {"Vzz_1e21_V_per_m2": 3.2, "asymmetry": 0.83, "isotope": "87Rb", "quadrupole_coupling_size_MHz": 10.3, "highest_NQR_line_MHz": 5.73}, "Cu": {"Vzz_1e21_V_per_m2": -9.54, "asymmetry": 0.0, "Vzz_axis": "along c (towards a neighbouring Se)", "isotope": "63Cu", "quadrupole_coupling_size_MHz": 50.8, "highest_NQR_line_MHz": 25.4}, "Se": {"Vzz_1e21_V_per_m2": 9.65, "asymmetry": 0.0}}}, "ground_state": {"method": "r²SCAN+rVV10", "program": "dft", "energy_above_hull_meV_per_atom": 0, "magnetic_order": "none"}, "notes_on_the_results": {"notes": ["By Löwdin's projections, Cu's d orbitals hold 9.80 electrons, and dxy + dx²−y² − (dxz + dyz)/2 − dz² is +0.17, with z along the axis of Vzz. These counts move charge from anions to cations, so they compare only between sites with like neighbours, and to about 0.03 electron. A positive imbalance makes Vzz more positive, but uneven p orbitals, which aren't counted, often outweigh it.", "Where the asymmetry is near 1, Vzz's sign and axis say little."]}, "run_times": {"this_property": ["r²SCAN+rVV10 single point with electric field gradients (12 atoms, 80 k-points): 46 s on 4 vCPUs (Intel Xeon).", "r²SCAN+rVV10 single point (12 atoms, 80 k-points): 67 s on 4 vCPUs (Intel Xeon).", "Together these used 7.5 vCPU-minutes."]}}